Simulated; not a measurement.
{"formula": "Ba3In4Bi2", "space_group": "C2/m", "property": "optical response and colour of a metal", "method": {"name": "r²SCAN+rVV10", "program": "dft", "known_error": "In our tests on 21 metals, its reflectance near 633 nm missed the measured one by 4 percentage points in the median, but by 19 to 28 in copper, TiN and AuAl₂, and in an earlier test by 38 in VN."}, "notes": ["The spectrum is that of independent particles, without local fields or spin–orbit coupling. The free electrons' damping isn't calculated, but taken as 0.1 eV. The transitions between bands are smeared by 0.1 eV, and their lifetimes, which would smooth peaks and dips, are left out.", "A reflectance is a flat surface's at normal incidence, and the colour is that of its mirror reflection in daylight. They and ε are means over polarisations. The film is free-standing and has that mean ε, and the sunlight is AM1.5G. The sphere is far smaller than the wavelength, and a value for a range is a mean over photon energy."], "structure": {"cell": {"a": 13.663, "b": 4.864, "c": 10.453, "beta": 114.77}, "sites": [["Ba", "2a", 0, 0, 0], ["Ba", "4i", 0.3058, 0, 0.3462], ["In", "4i", 0.0152, 0, 0.6538], ["In", "4i", 0.2434, 0, 0.9272], ["Bi", "4i", 0.4057, 0, 0.7147]], "relaxed_in": "r²SCAN+rVV10", "starting_structure": "a calculated one from the Alexandria database"}, "values": {"unscreened_plasma_energy_of_free_electrons_eV": null, "polarisation_of_plasmon_and_onset": "none, as they are those of the mean ε", "lowest_plasmon_eV": null, "interband_onset_eV": null, "reflectance_percent": {"450 nm": 52, "550 nm": 51, "633 nm": 50, "650 nm": 50}, "permittivity_at_633_nm": {"ε1": 8.3, "ε2": 21}, "interband_ε2": {"0.5 eV": 32, "0.75 eV": 21, "1 eV": 15, "1.25 eV": 17, "1.5 eV": 19, "2 eV": 21, "3 eV": 15, "5 eV": 4.8}, "colour_CIELAB": {"L*": 77, "a*": -1, "b*": -1, "C*": 1}, "sunlight_absorbed_by_an_opaque_piece_percent": 50, "daylight_through_a_10_nm_film_percent": 21, "width_of_hyperbolic_range_eV": 0.0, "absorption_of_a_small_sphere_in_water_um2_per_um3": {"400 to 700 nm": 14, "700 to 1350 nm": 4.5}, "mean_interband_ε2_from_800_to_2500_nm": 19}, "ground_state": {"method": "r²SCAN+rVV10", "program": "dft", "energy_above_hull_meV_per_atom": 83, "magnetic_order": "none"}, "notes_on_the_results": {"notes": ["In this method it is a semimetal, whose few free carriers depend on how the Fermi level is smeared. Their plasma energy comes out about 1.4 eV (1.8 at 19° from c, 1.3 along b and 1.0 at 44° from a), which is too rough to count as a value, and the plasmon gets none either.", "Up to 8 eV, the mean ε₂ of the transitions between bands has a local peak of 21 at 2.0 eV. It is already over 1 at 0.3 eV, the lowest energy that is looked at, so no onset is given.", "At 633 nm, by axis, ε is 2.7 + 20i at 47° from c, 9.1 + 15i at 22° from a and 13 + 29i along b. Depending on the polarisation, the reflectance runs from 44 to 55%, a contrast of 11 points.", "The absorption of a small sphere of it in water has no strong, clear peak between 0.5 and 5 eV, but rises to 105 μm² per μm³ by 5 eV. The sphere's plasmon needs ε₁ near −3.5 and a small ε₂.", "From 2.24 eV to 2.86 eV, ε₁ is negative for one polarisation and positive for another, and that is the widest of several such stretches. But to count as hyperbolic it has to be larger in size than ε₂ in both, and no such range is 0.05 eV wide. Within that stretch it comes nearest at 2.52 eV, where ε is −2.1 + 15i at 44° from c and 3.0 + 20i at 19° from a."]}, "run_times": {"this_property": ["r²SCAN+rVV10 single point with independent-particle optics (9 atoms, 240 k-points, 156 bands, k·p interpolation between the k-points): 70 s on 16 vCPUs (AMD EPYC)."]}}